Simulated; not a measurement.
{"formula": "C12H19N3O2", "space_group": "P-1", "property": "band gap under pressure", "method": {"name": "r²SCAN+rVV10, from cells of slightly less and more volume with the shape and atoms relaxed, at 0 K", "program": "dft", "known_error": "In our tests of r²SCAN on nine mostly stiff crystals without moments, the gap's dE/d ln V was on average 1.0 eV from the measured one and its dE/dP 7 meV per GPa, though a soft crystal's error per GPa can be many times that."}, "notes": ["Its molecules, chains or layers are only weakly bound to one another, so the modulus, and any slope per GPa, is rough.", "The remaining notes are on the crystal's structure and ground state.", "In a crystal of molecules, the gap in r²SCAN+rVV10 was typically 35 to 45% narrower than by G₀W₀ in our tests."], "caution": "Some of these results are doubtful; see the notes after them.", "structure": {"cell": {"a": 5.611, "b": 8.481, "c": 12.61, "alpha": 94.95, "beta": 95.28, "gamma": 101.51}, "sites": [["C", "2i", -0.0197, 0.3865, 0.1494], ["C", "2i", 0.0843, 0.729, 0.4253], ["C", "2i", 0.1905, 0.2824, 0.571], ["C", "2i", 0.1615, 0.8961, 0.1054], ["C", "2i", 0.1767, 0.8508, 0.3485], ["C", "2i", 0.2039, 0.5997, 0.2875], ["C", "2i", 0.2344, 0.4688, 0.206], ["C", "2i", 0.2215, 0.7765, 0.537], ["C", "2i", 0.3506, 0.8239, 0.1698], ["C", "2i", 0.3566, 0.3453, 0.258], ["C", "2i", 0.4169, 0.0463, 0.7939], ["C", "2i", 0.4239, 0.6896, 0.0987], ["H", "2i", -0.0003, 0.2937, 0.0873], ["H", "2i", -0.0082, 0.8069, 0.0809], ["H", "2i", 0.1097, 0.5258, 0.8879], ["H", "2i", 0.1342, 0.67, 0.7933], ["H", "2i", 0.1194, 0.9962, 0.1553], ["H", "2i", 0.2228, 0.1657, 0.5391], ["H", "2i", 0.1527, 0.6834, 0.5876], ["H", "2i", 0.2565, 0.374, 0.5188], ["H", "2i", 0.1851, 0.8918, 0.5694], ["H", "2i", 0.2376, 0.942, 0.0349], ["H", "2i", 0.2896, 0.3177, 0.6509], ["H", "2i", 0.2407, 0.283, 0.3126], ["H", "2i", 0.275, 0.0971, 0.7527], ["H", "2i", 0.348, -0.0057, 0.864], ["H", "2i", 0.3861, 0.2563, 0.1954], ["H", "2i", 0.4183, 0.7879, 0.5362], ["H", "2i", 0.4322, 0.4527, 0.0737], ["H", "2i", 0.4605, 0.952, 0.7397], ["H", "2i", 0.4675, 0.5962, 0.6976], ["O", "2i", 0.185, 0.9957, 0.3562], ["O", "2i", 0.4744, 0.2744, 0.9817], ["N", "2i", 0.1212, 0.5737, 0.3768], ["N", "2i", 0.2462, 0.76, 0.2642], ["N", "2i", 0.3866, 0.5386, 0.1264]], "relaxed_in": "r²SCAN+rVV10", "starting_structure": "a measured one from the Crystallography Open Database"}, "values": {"gap_slope_with_pressure_meV_per_GPa": -72.8, "gap_slope_with_log_volume_eV": 0.8, "least_direct_gap_slope_with_log_volume_eV": 0.63, "hydrostatic_bulk_modulus_GPa": 11.1}, "ground_state": {"method": "r²SCAN+rVV10", "program": "dft", "energy_above_hull_meV_per_atom": 118, "band_gap_eV": 4.05, "magnetic_order": "none"}, "notes_on_the_results": {"notes": ["With 2% less and more volume (steps of 0.02 in ln V), and the shape and atoms relaxed, the pressure changes by +0.25 and −0.20 GPa, which is a bulk modulus of 11.1 GPa. Each 1% of volume changes a by 0.40%, b by 0.22% and c by 0.37%, and the angles too.", "The r²SCAN+rVV10 gap changes by −16 meV when squeezed and by +16 meV when stretched, so dE/d ln V is 0.80 eV and dE/dP is −72.8 meV per GPa.", "The least direct gap changes by −13 meV when squeezed and by +12 meV when stretched, so its dE/d ln V is 0.63 eV and its dE/dP is −56.9 meV per GPa.", "A slope of under 1 eV in the volume is within the method's error, so even its sign is unsure.", "The remaining notes are on the crystal's structure and ground state.", "Its volume ends 9% smaller than in the measured structure from which it began. The calculation leaves out thermal and zero-point expansion."]}, "run_times": {"this_property": ["r²SCAN+rVV10 relaxation in a fixed cell, 11 runs (72 atoms, 80 k-points): from 42 s (1 step) to 2.8 min (9 steps) on 16 vCPUs, summing to 18 min.", "r²SCAN+rVV10 single point with band energies, 3 runs (72 atoms): from 22 s (24 k-points, bands at 42 k-points) to 32 s (16 k-points, bands at 48 k-points) on 16 vCPUs (Intel Xeon), summing to 76 s.", "Together these used 5.1 vCPU-hours."]}}